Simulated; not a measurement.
{"title": "On GaF₃(01-12) at its fivefold site, one Ga atom takes 1 Cl in exchange for the surface's halide", "sort": "ligand exchange", "process": "A model of a step in thermal atomic layer etching. Materials and reagents are varied systematically, so this pair needn't be a known or workable etch.", "surface": "GaF₃(01-12) at its fivefold site. The reacting atom is one of the top Ga atoms, chosen for its low coordination. It starts with 5 F as neighbours, of which no F is terminal.", "notation": "Each energy is that of its equation's right side less the left, so it's negative where energy is released. What isn't in square brackets is a gas.", "series": [{"series": "On fluorides and fluorinated surfaces, a metal atom takes 1 Cl in exchange for the surface's halide", "what_changes": "the surface", "here": "GaF₃(01-12) at its fivefold site"}, {"series": "On surfaces of GaF₃, a metal atom takes 1 Cl in exchange for the surface's halide", "what_changes": "the face or the site", "here": "GaF₃(01-12) at its fivefold site"}, {"series": "On the fivefold site of the (01-12) face of a trifluoride of corner-sharing octahedra, a metal atom takes 1 Cl in exchange for the surface's halide", "what_changes": "the compound", "here": "GaF₃"}, {"series": "On GaF₃(01-12) at its fivefold site, one Ga atom takes 1 of an anionic ligand in exchange for the surface's halide", "what_changes": "the ligand", "here": "Cl"}, {"series": "On GaF₃(01-12) at its fivefold site, one Ga atom takes one Cl after another", "what_changes": "their number", "here": 1}], "method": {"slab": "The slab was cut from the crystal, at r²SCAN+rVV10's lattice, as a stoichiometric and nonpolar one whose ending the learned potential PET-MAD chose. Both its sides were relaxed in r²SCAN+rVV10 before its lowest atoms were held. For this record DFT relaxed all but the 56 held atoms of the slab's 192 (Ga₄₈F₁₄₄), in a periodic cell of 14.21 by 14.21 Å at 86° (2.01 nm²) that is 30 Å high.", "dft": "Plane-wave PAW DFT in our DFT code, with a cutoff of 570 eV (around which the plane waves fade out), the Γ point alone, Gaussian smearing of 0.02 eV and a dipole correction. Each gas is one molecule in a box, at the same cutoff. Structures were converged on r²SCAN+rVV10's own forces, to 0.03 eV/Å unless a doubt says otherwise, by our optimiser, in which a learned potential only chooses the next point. Each energy is then a single point with a search for lower electronic states, magnetic ones included. The values in HSE06-D3(BJ), rev-vdW-DF2, RPBE and ωB97M-V are such single points on r²SCAN+rVV10's structures, and not those methods' own minima or saddles. RPBE has no dispersion term, so can put a state that dispersion binds, as it does a large adsorbed molecule, far too high.", "search": "Each changed surface was searched with the potential PET-MAD-S 1.6, learned from r²SCAN without spin, with D3(BJ) added, in 144 to 480 relaxations from random starts, short hot dynamics, ligands placed anew and hops of anions. Only forms in which every ligand is whole and bonded to the reacting atom, and no other metal atom has moved by over 1.6 Å, were counted. Those counts include a deeper search, from new starts and with more moves of anions, for the surface without its Ga atom and 3 F. The vacancy was also searched without the limit on moves. More starts were then made from these states' forms and their relatives' (with other ligands, or more or fewer, on this slab or a like one), and most were first relaxed and ranked with a second learned potential. Such a start led DFT to the given form of [the surface without its Ga atom and 3 F, with its other metal atoms free to change sites]. This record's counts and times leave out that ranking, and the starts that weren't kept. Molecules' shapes and spins were searched with the learned potential OrbMol-v2. DFT relaxed the lowest one or few of each, and its own lowest is given. A lower form may exist.", "crystal": "The bulk crystal is GaF₃ in the space group R-3c, relaxed in r²SCAN+rVV10, with a 5×5×5 mesh of k-points."}, "known_errors": ["This sort missed our check against the temperatures at which chlorosilanes and TiCl₄ begin to etch fluoride powders, which tests only an order. Over 17 cases, the energy of an atom's whole removal from one flat face in r²SCAN+rVV10 put 28 of 38 like pairs (74%) in the measured order, where the mark was 75% and chance gives 50%. Those cases rest on seven slabs, and no other ligand or sort of surface was tested.", "A search with twice the effort and another seed led DFT to a form of one of the changed surfaces over 0.1 eV lower in 11 of 46 repeated cases (by up to 1.33 eV). Those repeats were made without any deeper search. On halides, slabs with 1.5 to 2.1 times the atoms changed 12 cases' energies by 0.076 eV on average (2.1% of their mean size), and by at most 0.22. VASP, on the same structures and where it found the same total moments, changed 26 cases' energies by 0.035 eV on average (1.3% of their mean size), and by at most 0.18. A finer k-mesh changed 24 cases' energies by 0.007 eV on average (0.2% of their mean size), and by at most 0.08.", "With two or more ligands on the atom, one search alone can miss a far lower form. ", "Molecules and crystals passed our check of the changes between like cases, against measured or tabulated enthalpies, which include the vibrations that these energies lack. r²SCAN+rVV10's mean errors, with their shares of the enthalpies' mean size, were 0.17 eV (5%) for 19 sublimations of halides, 0.10 eV (9%) for 13 gaseous dimers and adducts, 0.31 eV (33%) for 9 gas reactions that each exchange two to four F for Cl (half of it from InF₃ alone) and 0.33 eV (35%) for 4 reactions that form gaseous acetylacetonates. In the first two groups its values mostly lie above the enthalpies. On r²SCAN+rVV10's structures the four shares were 4, 8, 50 and 52% in HSE06-D3(BJ); 11, 10, 39 and 46% in rev-vdW-DF2; 43, 42, 41 and 53% in RPBE; 4, 5, 35 and 24% in ωB97M-V.", "Energies are electronic ones, extrapolated to no smearing, with no zero-point, thermal or entropy terms and no spin–orbit coupling. They hold for this slab and coverage, and the slab's size wasn't varied for this case.", "These are differences between minima. No barrier was calculated, nor any decomposition of the ligands, and each gas is the one written molecule, though some would condense or form larger ones."], "values": [{"quantity": "energy to take up the last ligand from its acid", "definition": "[the starting surface] + HCl → [the surface with 1 Cl on its Ga atom and 1 F fewer] + HF", "eV": {"r²SCAN+rVV10": -0.05, "HSE06-D3(BJ)": -0.1, "rev-vdW-DF2": -0.07, "RPBE": 0.17, "ωB97M-V": -0.08}, "agreement": "The 4 methods with dispersion agree on the sign, and span 0.05 eV. RPBE, without dispersion, has the opposite sign to r²SCAN+rVV10."}, {"quantity": "energy for the atom to leave with its ligands", "definition": "[the surface with 1 Cl on its Ga atom and 1 F fewer] → [the surface without its Ga atom and 3 F] + GaF₂Cl", "eV": {"r²SCAN+rVV10": 4.39, "HSE06-D3(BJ)": 3.86, "rev-vdW-DF2": 3.4, "RPBE": 1.72, "ωB97M-V": 4.2}, "agreement": "The 4 methods with dispersion agree on the sign, and span 0.99 eV, or 23% of r²SCAN+rVV10's value. RPBE, without dispersion, has the same sign as r²SCAN+rVV10."}, {"quantity": "energy for the atom to leave as its plain halide", "definition": "[the starting surface] → [the surface without its Ga atom and 3 F] + GaF₃", "eV": {"r²SCAN+rVV10": 4.76, "HSE06-D3(BJ)": 4.23, "rev-vdW-DF2": 3.73, "RPBE": 2.28, "ωB97M-V": 4.55}, "agreement": "The 4 methods with dispersion agree on the sign, and span 1.03 eV, or 22% of r²SCAN+rVV10's value. RPBE, without dispersion, has the same sign as r²SCAN+rVV10."}, {"quantity": "energy of the whole removal from this site", "definition": "[the starting surface] + HCl → [the surface without its Ga atom and 3 F] + GaF₂Cl + HF", "eV": {"r²SCAN+rVV10": 4.34, "HSE06-D3(BJ)": 3.76, "rev-vdW-DF2": 3.33, "RPBE": 1.89, "ωB97M-V": 4.12}, "agreement": "The 4 methods with dispersion agree on the sign, and span 1.01 eV, or 23% of r²SCAN+rVV10's value. RPBE, without dispersion, has the same sign as r²SCAN+rVV10."}, {"quantity": "energy of the vacancy's healing", "definition": "[the surface without its Ga atom and 3 F] → [the surface without its Ga atom and 3 F, with its other metal atoms free to change sites]", "eV": {"r²SCAN+rVV10": -1.06, "HSE06-D3(BJ)": -1.05, "rev-vdW-DF2": -1.06, "RPBE": -1.36, "ωB97M-V": -1.1}, "agreement": "The 4 methods with dispersion agree on the sign, and span 0.05 eV, or 5% of r²SCAN+rVV10's value. RPBE, without dispersion, has the same sign as r²SCAN+rVV10."}, {"quantity": "energy of the whole removal from the bulk crystal", "definition": "[one Ga atom's share of the bulk crystal] + HCl → GaF₂Cl + HF", "eV": {"r²SCAN+rVV10": 2.51, "HSE06-D3(BJ)": 2.06, "rev-vdW-DF2": 1.81, "RPBE": 0.74, "ωB97M-V": 2.32}, "agreement": "The 4 methods with dispersion agree on the sign, and span 0.70 eV, or 28% of r²SCAN+rVV10's value. RPBE, without dispersion, has the same sign as r²SCAN+rVV10."}, {"quantity": "dimerisation energy of the product", "definition": "2 GaF₂Cl → (GaF₂Cl)₂", "eV": {"r²SCAN+rVV10": -1.84, "HSE06-D3(BJ)": -1.64, "rev-vdW-DF2": -1.48, "RPBE": -1.11, "ωB97M-V": -1.74}, "agreement": "The 4 methods with dispersion agree on the sign, and span 0.36 eV, or 20% of r²SCAN+rVV10's value. RPBE, without dispersion, has the same sign as r²SCAN+rVV10."}, {"quantity": "energy to take up the last ligand from another reagent", "definition": "[the starting surface] + SiCl₄ → [the surface with 1 Cl on its Ga atom and 1 F fewer] + SiFCl₃", "eV": {"r²SCAN+rVV10": -0.59, "HSE06-D3(BJ)": -0.53, "rev-vdW-DF2": -0.55, "RPBE": -0.29, "ωB97M-V": -0.6}, "agreement": "The 4 methods with dispersion agree on the sign, and span 0.07 eV, or 12% of r²SCAN+rVV10's value. RPBE, without dispersion, has the same sign as r²SCAN+rVV10."}, {"quantity": "energy of the whole removal from this site by that reagent", "definition": "[the starting surface] + SiCl₄ → [the surface without its Ga atom and 3 F] + GaF₂Cl + SiFCl₃", "eV": {"r²SCAN+rVV10": 3.8, "HSE06-D3(BJ)": 3.32, "rev-vdW-DF2": 2.85, "RPBE": 1.42, "ωB97M-V": 3.6}, "agreement": "The 4 methods with dispersion agree on the sign, and span 0.95 eV, or 25% of r²SCAN+rVV10's value. RPBE, without dispersion, has the same sign as r²SCAN+rVV10."}], "notes": ["In the search for the surface with 1 Cl on its Ga atom and 1 F fewer, the learned potential met a form 0.21 eV below its own lowest, in which a ligand was no longer bonded to the reacting atom, and which DFT didn't calculate. That form was passed over, so the state may be metastable.", "The energies of leaving and removal are to the vacancy at the atom's own site. Adding the energy of healing gives them once its neighbours have moved."], "states": {"about": "All of these are r²SCAN+rVV10's, unless a key names another method. An atom's number is its place in the cell, and a bonded neighbour is any atom within about 1.3 times the sum of the covalent radii. A slab's gap and edges are those of the whole thin slab at its k-points, surface states and underside included, so they aren't the material's own. Where a molecule has no bound empty level, its LUMO is a state of its box. The dipole is the whole cell's, and is positive where its positive end is on top. Numbers differ from state to state. Positions are those of the reacting atom, its ligands and their bonded neighbours, or of the atoms around a vacancy, with the vacuum along +z.", "each": [{"state": "the starting surface", "formula": "Ga₄₈F₁₄₄", "bonded_neighbours_Å": {"Ga44": "F173 1.83, F96 1.84, F172 1.84, F171 1.85, F175 1.85"}, "bonds_that_tie_it_to_the_surface_Å": {"Ga44": [1.83, 1.84, 1.84, 1.85, 1.85]}, "bader_charges_e": {"Ga44": 2.23}, "gap_eV": {"r²SCAN+rVV10": 4.49, "HSE06-D3(BJ)": 6.03}, "band_edges_from_the_vacuum_eV": {"r²SCAN+rVV10": {"highest_filled": -10.25, "lowest_empty": -5.76}, "HSE06-D3(BJ)": {"highest_filled": -11.43, "lowest_empty": -5.4}}, "dipole_e_Å": 0.0, "positions_Å": "Ga44 1.17 7.77 14.68; F96 -0.48 7.32 15.37; F171 2.97 8.10 14.45; F172 1.01 9.45 15.44; F173 0.60 8.18 12.99; F175 1.55 5.98 14.48"}, {"state": "the surface with 1 Cl on its Ga atom and 1 F fewer", "formula": "Ga₄₈ClF₁₄₃", "other_starts_relaxed_by_dft_lie_higher_by_eV": [0.24, 0.36], "bonded_neighbours_Å": {"Ga44": "F172 1.86, F175 1.88, F96 1.88, F173 1.91, F171 1.91, Cl192 2.54"}, "bonds_that_tie_it_to_the_surface_Å": {"Ga44": [1.86, 1.88, 1.88, 1.91, 1.91]}, "ligands'_bonds_to_metal_atoms_Å": ["Cl: Cl192–Ga44 2.54, Cl192–Ga46 2.28"], "rise_from_its_starting_place_Å": 0.14, "bader_charges_e": {"Ga44": 2.17, "Cl192": -0.53}, "gap_eV": {"r²SCAN+rVV10": 4.17, "HSE06-D3(BJ)": 5.27}, "band_edges_from_the_vacuum_eV": {"r²SCAN+rVV10": {"highest_filled": -9.68, "lowest_empty": -5.52}, "HSE06-D3(BJ)": {"highest_filled": -10.42, "lowest_empty": -5.15}}, "dipole_e_Å": 0.32, "positions_Å": "Ga44 1.35 7.82 14.82; Ga46 4.59 7.71 14.99; F96 -0.39 7.36 15.37; F171 3.02 8.24 13.99; F172 0.95 9.56 15.34; F173 0.65 8.11 13.07; F175 1.66 6.00 14.46; Cl192 3.07 7.90 16.69"}, {"state": "HCl", "formula": "HCl", "bonded_neighbours_Å": {"H1": "Cl2 1.28"}, "bader_charges_e": {"H1": 0.29, "Cl2": -0.29}}, {"state": "HF", "formula": "HF", "bonded_neighbours_Å": {"H1": "F2 0.92"}, "bader_charges_e": {"H1": 0.72, "F2": -0.72}}, {"state": "the surface without its Ga atom and 3 F", "formula": "Ga₄₇F₁₄₁", "other_starts_relaxed_by_dft_lie_higher_by_eV": [0.08, 0.1, 0.12, 0.19], "bonded_neighbours_Å": {"F170": "Ga40 1.77", "F172": "Ga44 1.72", "F95": "Ga15 1.73", "Ga47": "F180 1.72, F158 1.84, F173 1.89, F166 1.92, F76 1.93", "Ga44": "F172 1.72, F168 1.85, F169 1.89, F98 1.91, F171 1.92", "Ga45": "F179 1.72, F140 1.83, F127 1.86, F148 1.94, F167 1.97", "Ga31": "F174 1.86, F138 1.87, F141 1.90, F139 1.91, F137 1.92, F140 1.94"}, "gap_eV": {"r²SCAN+rVV10": 4.33, "HSE06-D3(BJ)": 5.87}, "dipole_e_Å": 0.64, "positions_Å": "Ga31 8.52 7.81 14.83; Ga44 1.09 4.17 14.93; Ga45 5.00 7.67 15.12; Ga47 1.45 11.27 14.92; F95 12.64 7.85 16.36; F170 0.66 8.26 12.97; F172 1.39 5.84 15.25"}, {"state": "GaF₂Cl", "formula": "GaClF₂", "bonded_neighbours_Å": {"Ga1": "F2 1.72, F3 1.72, Cl4 2.08"}, "bader_charges_e": {"Ga1": 1.91, "F2": -0.7, "F3": -0.7, "Cl4": -0.52}, "homo_lumo_gap_eV": {"r²SCAN+rVV10": 6.06, "HSE06-D3(BJ)": 7.05}, "positions_Å": "Ga1 8.14 8.09 7.97; F2 8.77 8.44 6.41; F3 7.24 6.64 8.12; Cl4 8.46 9.36 9.60"}, {"state": "GaF₃", "formula": "GaF₃", "bonded_neighbours_Å": {"Ga1": "F4 1.72, F2 1.72, F3 1.72"}, "bader_charges_e": {"Ga1": 2.07, "F4": -0.69}}, {"state": "the surface without its Ga atom and 3 F, with its other metal atoms free to change sites", "formula": "Ga₄₇F₁₄₁", "other_starts_relaxed_by_dft_lie_higher_by_eV": [0.74, 0.94, 0.95, 1.15, 1.26], "bonded_neighbours_Å": {"F172": "Ga45 1.95, Ga44 1.96", "Ga45": "F95 1.85, F170 1.86, F169 1.90, F172 1.95, F97 1.98, F96 1.99", "F169": "Ga45 1.90, Ga47 1.97", "F170": "Ga45 1.86, Ga40 1.89", "F95": "Ga45 1.85, Ga15 1.92", "Ga15": "F174 1.71, F179 1.89, F99 1.90, F177 1.91, F95 1.92", "Ga31": "F139 1.72, F138 1.84, F137 1.90, F166 1.91, F127 2.01", "Ga16": "F102 1.85, F101 1.87, F100 1.89, F177 1.90, F99 1.91, F98 1.93"}, "gap_eV": {"r²SCAN+rVV10": 4.44, "HSE06-D3(BJ)": 5.98}, "dipole_e_Å": 0.3}, {"state": "(GaF₂Cl)₂", "formula": "Ga₂Cl₂F₄", "bonded_neighbours_Å": {"Ga1": "F2 1.72, F3 1.90, F7 1.90, Cl4 2.08", "Ga5": "F6 1.72, F7 1.90, F3 1.90, Cl8 2.08"}, "bader_charges_e": {"Ga1": 1.96, "Ga5": 1.96, "F7": -0.74, "Cl8": -0.53}}, {"state": "SiCl₄", "formula": "SiCl₄", "bonded_neighbours_Å": {"Si1": "Cl3 2.02, Cl2 2.02, Cl5 2.02, Cl4 2.02"}, "bader_charges_e": {"Si1": 3.03, "Cl5": -0.76}}, {"state": "SiFCl₃", "formula": "SiCl₃F", "bonded_neighbours_Å": {"Si1": "F2 1.57, Cl3 2.01, Cl4 2.01, Cl5 2.01"}, "bader_charges_e": {"Si1": 3.14, "F2": -0.86, "Cl5": -0.76}}]}, "run_times": ["r²SCAN+rVV10 relaxation in our DFT code, with the learned potential PET-MAD choosing the steps, 15 runs (188 to 192 atoms): 59 to 362 s each on 16 vCPUs (AMD EPYC, AMD EPYC 9755).", "r²SCAN+rVV10 single point in our DFT code, with a search for lower electronic states, 15 runs (188 to 192 atoms): 98 to 259 s each on 16 vCPUs (AMD EPYC, AMD EPYC 9755).", "search for low forms with the learned potential PET-MAD and D3(BJ), 5 runs (188 to 192 atoms): 2,413 to 4,671 s each on 16 vCPUs (AMD EPYC, Intel Xeon).", "search for low forms with the learned potential PET-MAD and D3(BJ) (192 atoms): 2,441 s on 32 vCPUs (Intel Xeon).", "rev-vdW-DF2 single point in our DFT code, with a search for lower electronic states, 4 runs (188 to 192 atoms): 71 to 220 s each on 16 vCPUs (AMD EPYC, AMD EPYC 9755).", "RPBE single point in our DFT code, with a search for lower electronic states, 4 runs (188 to 192 atoms): 50 to 176 s each on 16 vCPUs (AMD EPYC, AMD EPYC 9755).", "HSE06-D3(BJ) single point in our DFT code, with a search for lower electronic states, 3 runs (188 to 192 atoms): 20 to 21 s each on one H200.", "ωB97M-V single point in our DFT code, with a search for lower electronic states, 2 runs (192 atoms): 55 to 58 s each on one H200.", "search for a molecule's low forms with the learned potential OrbMol-v2, 7 runs (2 to 7 atoms): 9 to 18 s each on 8 vCPUs (AMD EPYC, Intel Xeon).", "r²SCAN+rVV10 relaxation of a molecule in our DFT code, with the learned potential OrbMol-v2 choosing the steps, 7 runs (2 to 8 atoms): 12 to 21 s each on 16 vCPUs (AMD EPYC).", "r²SCAN+rVV10 single point of a molecule in our DFT code, with a search for lower electronic states, 6 runs (2 to 5 atoms): 27 to 37 s each on 8 vCPUs (AMD EPYC).", "rev-vdW-DF2 single point of a molecule in our DFT code, with a search for lower electronic states, 6 runs (2 to 5 atoms): 18 to 26 s each on 8 vCPUs (AMD EPYC).", "RPBE single point of a molecule in our DFT code, with a search for lower electronic states, 6 runs (2 to 5 atoms): 9 to 12 s each on 8 vCPUs (AMD EPYC).", "HSE06-D3(BJ) single point of a molecule in our DFT code, with a search for lower electronic states, 6 runs (2 to 5 atoms): 17 to 28 s each on 8 vCPUs (AMD EPYC).", "ωB97M-V single point of a molecule in our DFT code, with a search for lower electronic states, 6 runs (2 to 5 atoms): 60 to 99 s each on 8 vCPUs (AMD EPYC).", "ωB97M-V single point in our DFT code, with a search for lower electronic states, 2 runs (188 atoms): 59 to 64 s each on one H100.", "HSE06-D3(BJ) single point in our DFT code, with a search for lower electronic states (188 atoms): 21 s on one H100.", "r²SCAN+rVV10 single point of a molecule in our DFT code, with a search for lower electronic states (8 atoms): 23 s on 16 vCPUs (AMD EPYC).", "rev-vdW-DF2 single point of a molecule in our DFT code, with a search for lower electronic states (8 atoms): 20 s on 16 vCPUs (AMD EPYC).", "RPBE single point of a molecule in our DFT code, with a search for lower electronic states (8 atoms): 10 s on 16 vCPUs (AMD EPYC).", "HSE06-D3(BJ) single point of a molecule in our DFT code, with a search for lower electronic states (8 atoms): 11 s on one H100.", "ωB97M-V single point of a molecule in our DFT code, with a search for lower electronic states (8 atoms): 19 s on one H200.", "r²SCAN+rVV10 single point of the bulk crystal in our DFT code, with a search for lower electronic states (8 atoms): 5 s on 16 vCPUs (AMD EPYC).", "rev-vdW-DF2 single point of the bulk crystal in our DFT code, with a search for lower electronic states (8 atoms): 5 s on 16 vCPUs (AMD EPYC).", "RPBE single point of the bulk crystal in our DFT code, with a search for lower electronic states (8 atoms): 4 s on 16 vCPUs (AMD EPYC).", "HSE06-D3(BJ) single point of the bulk crystal in our DFT code, with a search for lower electronic states (8 atoms): 56 s on 16 vCPUs (AMD EPYC).", "ωB97M-V single point of the bulk crystal in our DFT code, with a search for lower electronic states (8 atoms): 18 s on one H200."]}